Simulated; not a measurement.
{"formula": "SrSbTe2F", "space_group": "P4/nmm", "property": "refractive index and optical absorption", "method": {"name": "r²SCAN with spin–orbit coupling, by independent particles, with the shift that would give HSE06's gap without the coupling, and without excitons, local fields or phonons", "program": "dft"}, "notes": ["Optical spectrum by independent particles, in the DFT code with r²SCAN and spin–orbit coupling, on the structure that r²SCAN+rVV10 relaxed, without excitons, local fields or phonons. Each transition is smeared by 0.1 eV, which limits how well an onset is placed.", "The remaining notes are on the crystal's structure and ground state.", "Without spin–orbit coupling, a narrow gap in r²SCAN+rVV10 of a compound of Sb, Te, Hg or Tl can be too wide as well as too narrow."], "caution": "Some of these results are doubtful; see the notes after them.", "structure": {"origin_choice": 2, "cell": {"a": 4.281, "c": 15.387}, "sites": [["Sr", "2c", 0.25, 0.25, 0.0866], ["Sb", "2c", 0.25, 0.25, 0.6347], ["Te", "2c", 0.25, 0.25, 0.3967], ["Te", "2c", 0.25, 0.25, 0.8137], ["F", "2a", 0.75, 0.25, 0]], "relaxed_in": "r²SCAN+rVV10", "starting_structure": "a calculated one from the Alexandria database"}, "values": {"refractive_index_at_589_nm": null, "onset_of_direct_absorption_at_1_per_μm_eV": null}, "ground_state": {"method": "r²SCAN+rVV10", "program": "dft", "energy_above_hull_meV_per_atom": 33, "magnetic_order": "none"}, "notes_on_the_results": {"notes": ["Since the unshifted direct gap with the coupling is so narrow, none of the figures in these notes is given as a value.", "Every transition is moved up by 0.09 eV, which without the coupling would make the least direct gap 0.15 eV, as in HSE06. The coupling narrows r²SCAN's least direct gap by 0.05 eV, to 0.02 eV, which the shift makes 0.10 eV. It narrows r²SCAN's band gap by 0.05 eV, and the same change turns the 0.15 eV in HSE06 into 0.10 eV.", "Averaged over polarisations, absorption reaches 1 per μm (10⁴ cm⁻¹) at 0.10 eV, which is at the band gap of 0.10 eV, and 10 per μm at 0.10 eV. At 589 nm (2.10 eV) it is 51 per μm.", "Some polarisation reaches 1 per μm at 0.10 eV, and at 0.59 eV all of them do, a spread of 0.49 eV. By axis, it is first reached at 0.10 eV across c and 0.59 eV along c.", "Up to 7 eV, the mean ε₂, smoothed by 0.1 eV, has peaks of 91 at 0.7 eV, 10 at 3.7 eV and 7.1 at 6.3 eV.", "With the ions held, the mean permittivity is 569.75 in the static limit, for a long-wave index of 23.87 and a birefringence of 25.896. At 589 nm the mean refractive index is 1.31 (1.21 across c and 3.28 along c), with a birefringence of 2.071. That photon's energy lies above the direct gap, so the index there is the real part of a complex one, and can change fast with the wavelength. The mean index rises by 0.1376 from 656 to 486 nm, for an Abbe number of 2.2, which doesn't count, since the crystal absorbs at or near those wavelengths.", "Sunlight (AM1.5G) offers 69.0 mA/cm² above the band gap of 0.10 eV, of which a film 500 nm thick on a mirror, with no reflection at its front, absorbs 69.0. With only the radiative loss of a perfect absorber with that gap, the film's efficiency would be 0.2%.", "Without the coupling, by the same functional and shift, absorption would reach 1 per μm at 0.15 eV, which is at its band gap of 0.15 eV; the spread between polarisations would be 0.40 eV; at 589 nm the absorption would be 52 per μm and the index 1.53; the film's efficiency would be 0.6%.", "Local fields would lower the index and the absorption most for light polarised perpendicular to its layers. The shift exceeds the unshifted direct gap with the coupling, so the strength of the absorption near the edge is uncertain. With the coupling the unshifted direct gap is under 0.15 eV. In this sum one k-point at so narrow a gap stands for its whole cell of the mesh, or is missed, so the absorption near the edge and the permittivity can be out several times over."], "on_the_method": {"known_error": "Our tests don't cover a spectrum that fails its checks."}}, "run_times": {"this_property": ["r²SCAN single point, 2 runs (10 atoms): 8 s (32 k-points) and 13 s (144 k-points) on 4 vCPUs (AMD EPYC).", "r²SCAN single point with band energies, 6 runs (10 atoms, 100 k-points): from 9 s (bands at 11 k-points) to 18 s (bands at 42 k-points) on 4 vCPUs (AMD EPYC), summing to 83 s.", "HSE06 single point with band energies, 6 runs (10 atoms, 50 k-points): from 17 s (bands at 9 k-points) to 33 s (bands at 10 k-points) on 16 vCPUs (AMD EPYC), summing to 2.4 min.", "r²SCAN+SOC single point with band energies (10 atoms, 50 k-points, with a search for the band edges over many further k-points): 64 s on 16 vCPUs (AMD EPYC).", "r²SCAN+SOC ground state and band symmetries (10 atoms, 72 k-points): 54 s on 16 vCPUs (AMD EPYC).", "r²SCAN+SOC single point with independent-particle optics (10 atoms, 243 k-points, 6,561-point k-mesh for the optics, 250 bands): 12 min on 16 vCPUs (AMD EPYC).", "r²SCAN single point with independent-particle optics (10 atoms, 243 k-points, 6,561-point k-mesh for the optics, 125 bands): 80 s on 16 vCPUs (AMD EPYC).", "r²SCAN single point with independent-particle optics (10 atoms, 128 k-points, 125 bands, k·p interpolation between the k-points): 70 s on 4 vCPUs (AMD EPYC).", "Together these used 4.9 vCPU-hours."]}}